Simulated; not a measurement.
{"formula": "FeV(PO4)2F2", "space_group": "P-1", "property": "magnetic ground state among collinear orders", "method": {"name": "r²SCAN+U (U = 2.5 eV on Fe and 1 eV on V)", "program": "dft", "known_error": "On oxides and halides with a U in our tests, it told rightly whether a magnet has a net moment or is an antiferromagnet in 158 of 184, missed measured ordered moments by 0.3 μB on average, and gave an order to 10 of 11 that really have none. Its competing phases and elements may have used any of our builds. Put on one zero, their energies agreed within 0.13 meV per atom in nine of ten, but about one magnetic run in fifty ended in another state."}, "notes": ["The moments are spins alone, and a site's is that within a sphere whose radius is about 0.4 of its atom's shortest bond.", "A label such as O1 counts that element's sites, in the structure's order.", "In our tests on oxides, the gap in r²SCAN with a U missed measured ones by 0.5 eV on average, and was about as often too wide as too narrow."], "caution": "Some of these results are doubtful; see the notes after them.", "structure": {"cell": {"a": 5.028, "b": 5.189, "c": 7.253, "alpha": 109.95, "beta": 107.28, "gamma": 93.64}, "sites": [["Fe", "1a", 0, 0, 0], ["V", "1h", 0.5, 0.5, 0.5], ["P", "2i", 0.0827, 0.3745, 0.746], ["O", "2i", 0.1458, 0.1431, 0.824], ["O", "2i", 0.1624, 0.664, 0.9136], ["O", "2i", 0.2389, 0.6834, 0.3847], ["O", "2i", 0.2453, 0.3637, 0.5914], ["F", "2i", 0.3639, 0.1929, 0.2497]], "relaxed_in": "r²SCAN+U (U = 2.5 eV on Fe and 1 eV on V)", "starting_structure": "a calculated one from the Materials Project"}, "values": {"magnetic_order": "antiferromagnetic", "kind_of_order_is_decided_in_this_method": true, "net_moment_μB_per_formula_unit": 0.0, "site_moments_μB": {"Fe": [4.06, -4.06], "O1": [0.07, -0.07], "O2": [0.07, -0.07], "F": [0.05, -0.05]}, "list_of_orders": [{"order": "the ground state's order (spins opposed in all of the Fe–Fe pairs at 5.03 Å, all at 5.19 Å and all at 7.25 Å)", "energy_meV_per_magnetic_atom": -8.4}, {"order": "spins opposed in none of the Fe–Fe pairs at 5.03 Å, all at 5.19 Å and none at 7.25 Å", "energy_meV_per_magnetic_atom": -8.2}, {"order": "spins opposed in all of the Fe–Fe pairs at 5.03 Å, all at 5.19 Å and none at 7.25 Å", "energy_meV_per_magnetic_atom": -6.5}, {"order": "spins opposed in none of the Fe–Fe pairs at 5.03 Å, all at 5.19 Å and all at 7.25 Å", "energy_meV_per_magnetic_atom": -6.2}, {"order": "parallel spins", "energy_meV_per_magnetic_atom": 0}]}, "ground_state": {"method": "r²SCAN+U", "program": "dft", "energy_above_hull_meV_per_atom": 46}, "notes_on_the_results": {"notes": ["By their coarse meshes of k-points, the list's energies can be several meV off.", "Started from a learned potential's guess instead, DFT relaxes the crystal into another form, with space group P-1 and 11.62 Å³ per atom, which is 5 meV per atom lower. That form is antiferromagnetic, with moments of up to 4.06 μB within atomic spheres.", "Spins are opposed in all of the Fe–Fe pairs at 5.03 Å and in all at 5.19 Å. The spins form alternating (1 1 −1) layers, 3.5 Å apart.", "This is the lowest state found from nine collinear starts. The list's distances and energies, per Fe, are from rougher runs with fewer k-points, on the structure relaxed from parallel spins. With the full k-points, and relaxed only where that promised a gain, this state lies 8.4 meV per Fe below parallel spins. Relaxing this order promised next to no gain, so its structure is the one to which the parallel start relaxed. The list leaves out further states, from −2.1 up."]}}